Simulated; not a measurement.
{"formula": "Cs4IrO4", "space_group": "C2/m", "property": "band gap", "method": {"name": "HSE06, without phonons or spin–orbit coupling", "program": "our DFT code", "known_error": "In our one test on a magnet of a 4d or 5d metal HSE06's gap was about 2 eV wider than the measured one, and in 44 magnetic insulators of 3d metals it missed by 0.7 eV on average."}, "notes": ["Whether the gap is direct is judged in the zone of the magnetic cell, which is twice as large as the crystal's primitive cell and folds its bands.", "Spin–orbit coupling, which is left out, may change this gap.", "The remaining notes are on the crystal's structure and ground state.", "The magnetic orders were compared without spin–orbit coupling, which is strong on Ir, and can change which is lowest.", "r²SCAN can choose the wrong magnetic order, or give one to a crystal that really has none."], "values": {"band_gap_eV": 2.26, "gap_type": "indirect, but nearly direct", "least_direct_gap_eV": 2.28, "band_gap_with_spin_orbit_eV": null}, "structure": {"cell": {"a": 10.432, "b": 6.727, "c": 6.739, "beta": 109.06}, "sites": [["Cs", "4i", 0.1907, 0, 0.5872], ["Cs", "4i", 0.3843, 0, 0.1559], ["Ir", "2a", 0, 0, 0], ["O", "8j", 0.108, 0.2014, 0.1797]], "relaxed_in": "r²SCAN", "starting_structure": "a calculated one from the Materials Project"}, "ground_state": {"method": "r²SCAN", "program": "our DFT code", "energy_above_hull_meV_per_atom": 0, "band_gap_eV": 0.98, "band_gap_with_spin_orbit_eV": 0.9, "magnetic_order": "antiferromagnetic"}, "notes_on_the_results": {"notes": ["HSE06 with spin–orbit coupling isn't set up here for magnets. The change that the coupling makes in r²SCAN would leave a gap of 2.17 eV, but what it does to this partly filled shell there needn't hold in HSE06.", "The remaining notes are on the crystal's structure and ground state.", "An estimate puts this formula's other structure higher. It rests on a stored DFT result in VASP's r²SCAN, shifted by a fit to the scale of our DFT code's r²SCAN. Only the shift depends on a structure that a learned potential relaxed."]}, "run_times": {"this_property": ["Our DFT code, HSE06 single point with band energies (18 atoms, 18 k-points, bands at 6 k-points, spin-polarised): 41 s on 16 vCPUs (AMD EPYC)."]}}